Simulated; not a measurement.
{"formula": "In2Cr2F7", "space_group": "Cmmm", "property": "plasma frequency and Fermi velocity", "method": {"name": "r²SCAN+U (U = 1 eV on Cr)", "program": "The DFT code and BoltzTraP2 26.3.1", "known_error": "In our tests on 28 metals, its plasma frequencies missed the measured ones by 13% in the median and were mostly too high, most of all in the magnets Fe and FeSn, at 1.7 and 2.6 times the measured."}, "notes": ["BoltzTraP2 interpolated the bands from 328 irreducible k-points. The sums over the Fermi surface are at 300 K, without spin–orbit coupling. The plasma frequency is Drude's, unscreened. All electrons are taken to have one mean free path λ, which isn't calculated. Correlations that make electrons heavier are left out.", "These figures depend on the U, and this method can leave a real Mott insulator metallic.", "These are the figures of the magnetic order that is given, and can change much with that order.", "The remaining notes are on the crystal's structure and ground state.", "r²SCAN+U can choose the wrong magnetic order, or give one to a crystal that really has none."], "caution": "Some of these results are doubtful; see the notes after them.", "structure": {"cell": {"a": 6.42, "b": 8.757, "c": 5.478}, "sites": [["In", "4g", 0.2752, 0, 0], ["Cr", "4j", 0, 0.2437, 0.5], ["F", "2c", 0.5, 0, 0.5], ["F", "4k", 0, 0, 0.244], ["F", "8m", 0.25, 0.25, 0.2644]], "relaxed_in": "r²SCAN+U (U = 1 eV on Cr)", "starting_structure": "a calculated one from the Alexandria database"}, "values": {"plasma_frequency_eV": 2.09, "rms_fermi_velocity_1e5_m_per_s": 4.0, "resistivity_times_mean_free_path_1e-16_ohm_m2": 45.4, "lowest_plasma_frequency_eV": 0.2, "highest_plasma_frequency_eV": 3.53, "resistivity_times_mean_free_path_along_best_axis_1e-16_ohm_m2": 15.8, "resistivity_times_mean_free_path_along_worst_axis_1e-16_ohm_m2": null}, "ground_state": {"method": "r²SCAN+U", "program": "dft", "energy_above_hull_meV_per_atom": 197, "magnetic_order": "antiferromagnetic"}, "notes_on_the_results": {"notes": ["The plasma frequency is 3.53 eV along a, 0.75 along b and 0.20 along c, with a root mean square of 2.09. On their own k-mesh, these sums have 0.15 states per eV and atom at the Fermi level.", "The resistivity times λ is 15.8 × 10⁻¹⁶ Ω m² along a, 376 along b and 4900 along c, with a harmonic mean of 45.4. A product of over 999 isn't given as a value, since it is only rough, and the k-mesh's noise can make it far too low.", "Its free electrons move almost only along one direction. Such a metal often opens a gap by a Peierls distortion, which needs a larger cell or less symmetry than the relaxation allows.", "The remaining notes are on the crystal's structure and ground state.", "The crystal comes out as a metal with its U, which suits insulators: a U favours moments, and an order of charges or orbitals that would open a gap can be missed."]}, "run_times": {"this_property": ["r²SCAN+U single point with band energies, 5 runs (22 atoms, 288 k-points, spin-polarised): from 30 s (bands at 60 k-points) to 83 s (bands at 320 k-points) on 16 vCPUs (AMD EPYC), summing to 4.8 min.", "BoltzTraP2, band interpolation and Boltzmann transport, 3 runs (22 atoms, 4 bands): from 2 s (60 irreducible k-points) to 2 s (328 irreducible k-points) on 4 vCPUs (Intel Xeon), summing to 6 s.", "Together these used 77 vCPU-minutes."]}}